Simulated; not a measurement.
{"formula": "Ba2OBr2", "space_group": "Ibam", "property": "spin–orbit splittings at the band edges", "method": {"name": "r²SCAN with spin–orbit coupling", "program": "dft", "known_error": "In our tests on 11 semiconductors with no atom heavier than tellurium, r²SCAN's split-off energies were typically 5% under the measured ones (in Carrier and Wei, arXiv:cond-mat/0403409), while its gaps are usually too narrow, and its spin splittings have had only one test against measurement (Sakano et al., arXiv:1205.3005)."}, "notes": ["The bands, and so the gap, were made self-consistent with spin–orbit coupling, with no atom moved.", "The crystal has an inversion, which with time reversal keeps every level twofold, so no band's spins are split.", "Coordinates of k are in the reciprocal axes of the conventional cell.", "The remaining notes are on the crystal's structure and ground state.", "The gap in r²SCAN+rVV10 is typically 20 to 30% too narrow, by our tests."], "structure": {"cell": {"a": 7.181, "b": 13.111, "c": 6.575}, "sites": [["Ba", "8j", 0.187, 0.099, 0], ["O", "4a", 0, 0, 0.25], ["Br", "8j", 0.1551, 0.3527, 0]], "relaxed_in": "r²SCAN+rVV10", "starting_structure": "a calculated one from the Materials Project"}, "values": {"r²SCAN_gap_without_the_coupling_eV": 3.53, "r²SCAN_gap_with_the_coupling_eV": 3.52, "valence_top_at": "near k = (0.56, 0, 0)", "conduction_bottom_at": "zone-boundary point k = (0, 1, 0)", "valence_spin_splitting_meV": 0, "valence_spin_splitting_coefficient_α_eV_Å": 0, "conduction_spin_splitting_meV": 0, "conduction_spin_splitting_coefficient_α_eV_Å": 0}, "ground_state": {"method": "r²SCAN+rVV10", "program": "dft", "energy_above_hull_meV_per_atom": 0, "magnetic_order": "none"}, "notes_on_the_results": {"notes": ["Without the coupling, neither edge is a threefold level that lies clear of the other bands, so no split-off energy is given."]}, "run_times": {"this_property": ["r²SCAN single point, 2 runs (10 atoms): 8 s (32 k-points) and 10 s (128 k-points) on 4 vCPUs (AMD EPYC).", "r²SCAN single point with band energies, 2 runs (10 atoms, 32 k-points): 10 s (bands at 17 k-points) and 19 s (bands at 60 k-points) on 4 vCPUs (AMD EPYC).", "r²SCAN+SOC single point with band energies (10 atoms, 32 k-points, with a search for the band edges over many further k-points): 21 s on 16 vCPUs (AMD EPYC).", "Together these used 8.7 vCPU-minutes."]}}